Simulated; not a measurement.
{"formula": "SrRhAgGe", "space_group": "P4/nmm", "property": "optical response and colour of a metal", "method": {"name": "r²SCAN", "program": "dft", "known_error": "In our tests on 21 metals, its reflectance near 633 nm missed the measured one by 4 percentage points in the median, but by 19 to 28 in copper, TiN and AuAl₂, and in an earlier test by 38 in VN."}, "notes": ["The spectrum is that of independent particles, without local fields or spin–orbit coupling. The free electrons' damping isn't calculated, but taken as 0.1 eV. The transitions between bands are smeared by 0.1 eV, and their lifetimes, which would smooth peaks and dips, are left out.", "A reflectance is a flat surface's at normal incidence, and the colour is that of its mirror reflection in daylight. They and ε are means over polarisations. The film is free-standing and has that mean ε, and the sunlight is AM1.5G. The sphere is far smaller than the wavelength, and a value for a range is a mean over photon energy.", "r²SCAN puts the filled d bands of Ag too high, so any transitions from them begin too low, in a true metal by some tenths of an eV.", "The lowest plasmon is taken as the first energy at which ε₁ rises through zero with an ε₂ under 2, or under 5 if that zero is sharp. The strongest peak of energy loss can lie far higher. Over 8 eV ε₁ often grazes zero, so the plasmon can be many eV wide, and another zero could have counted. Its energy hasn't been tested against measurement."], "values": {"unscreened_plasma_energy_of_free_electrons_eV": 4.11, "least_unscreened_plasma_energy_over_polarisations_eV": 3.12, "polarisation_of_plasmon_and_onset": "across c", "lowest_plasmon_eV": 11.27, "interband_onset_eV": null, "reflectance_percent": {"450 nm": 42, "550 nm": 48, "633 nm": 56, "650 nm": 57}, "permittivity_at_633_nm": {"ε1": -4.6, "ε2": 13}, "interband_ε2": {"0.5 eV": 22, "0.75 eV": 27, "1 eV": 18, "1.25 eV": 17, "1.5 eV": 17, "2 eV": 12, "3 eV": 8.4, "5 eV": 4.4}, "plasmonic_quality_−ε1/ε2_at_633_nm": 0.34, "colour_CIELAB": {"L*": 75, "a*": 3, "b*": 7, "C*": 8}, "sunlight_absorbed_by_an_opaque_piece_percent": 47, "daylight_through_a_10_nm_film_percent": 38, "width_of_hyperbolic_range_eV": 0.0, "absorption_of_a_small_sphere_in_water_um2_per_um3": {"400 to 700 nm": 24, "700 to 1350 nm": 7.1}, "mean_interband_ε2_from_800_to_2500_nm": 20}, "structure": {"origin_choice": 2, "cell": {"a": 4.09, "c": 10.932}, "sites": [["Sr", "2c", 0.25, 0.25, 0.2552], ["Rh", "2a", 0.75, 0.25, 0], ["Ag", "2b", 0.75, 0.25, 0.5], ["Ge", "2c", 0.25, 0.25, 0.8791]], "relaxed_in": "r²SCAN", "starting_structure": "a calculated one from the Alexandria database"}, "ground_state": {"method": "r²SCAN", "program": "dft", "energy_above_hull_meV_per_atom": 94, "magnetic_order": "none"}, "notes_on_the_results": {"notes": ["The free electrons' plasma energy is 4.11 eV (4.5 across c and 3.1 along c). The plasmon is given for light polarised across c, where the crystal conducts best. That polarisation's ε₁ first rises through zero at 5.42 eV, but with an ε₂ of 2.5 that is too damped to count as a plasmon. With such a loss a zero counts only if its width is under a fifth of its energy, and this one's width is 1.14 eV. The lowest zero that is sharp, or has little loss, is the plasmon at 11.27 eV. By axis, the lowest plasmons are: none under 8 eV (a zero at 5.42 eV is too damped) across c and 6.15 eV (a zero at 0.74 eV is too damped) along c.", "For light polarised across c, the ε₂ of the transitions between bands is already over 1 at 0.3 eV, the lowest energy that is looked at, so no onset is given. A clear window, in which it stays under 1 just above the plasmon, is looked for only where the plasmon lies under 5 eV.", "At 633 nm, depending on the polarisation, it reflects 58% across c and 50% along c, a contrast of 8 points.", "The absorption of a small sphere of it in water has no strong, clear peak between 0.5 and 5 eV, but rises to 81 μm² per μm³ by 5 eV. The sphere's plasmon needs ε₁ near −3.5 and a small ε₂.", "From 2.34 eV to 5.42 eV, ε₁ is negative for one polarisation and positive for another, and that is the widest of several such stretches. But to count as hyperbolic it has to be larger in size than ε₂ in both, and no such range is 0.05 eV wide. Within that stretch it comes nearest at 4.12 eV, where ε is −2.5 + 4.4i across c and 3.1 + 5.6i along c."]}, "run_times": {"this_property": ["r²SCAN single point with independent-particle optics (8 atoms, 324 k-points, 162-point k-mesh for the optics, 134 bands, k·p interpolation between the k-points): 48 s on 4 vCPUs (AMD EPYC)."]}}